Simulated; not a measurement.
{"formula": "PdInGa4", "space_group": "I4/mcm", "property": "Bader charges", "method": {"name": "r²SCAN, with Bader's analysis of the density", "program": "our DFT code", "known_error": "In our tests on over 100 crystals, our DFT code's and VASP's mean charges of an element differed by 0.01 e in the median, and by about 0.3 e at most, in perchlorates, where our DFT code's match a calculation with all the electrons."}, "notes": ["A Bader charge is not an oxidation state: in a salt it's usually smaller, and in an alloy it also counts how the atoms share the space.", "Our own script averages the atoms' charges, and gives any maximum of the density on a bond between two like atoms of a non-metal or metalloid to those atoms.", "Electrons between the atoms, as in an electride, count as an atom's unless the density has a maximum there."], "values": {"mean_charges_e": {"Pd": -0.85, "In": 0.36, "Ga": 0.12}, "mean_basin_volumes_Å3": {"Pd": 18.8, "In": 20.2, "Ga": 18.1}}, "structure": {"cell": {"a": 6.478, "c": 10.609}, "sites": [["Pd", "4a", 0, 0, 0.25], ["In", "4c", 0, 0, 0], ["Ga", "16l", 0.143, 0.643, 0.1478]], "relaxed_in": "r²SCAN", "starting_structure": "a calculated one from the Alexandria database"}, "ground_state": {"method": "r²SCAN", "program": "our DFT code", "energy_above_hull_meV_per_atom": 68, "magnetic_order": "none"}, "run_times": {"this_property": ["Our DFT code, r²SCAN single point with Bader charges (12 atoms, 432 k-points): 32 s on 4 vCPUs (AMD EPYC)."]}}